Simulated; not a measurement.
{"formula": "BaReH9", "space_group": "P6_3/mmc", "property": "effective masses", "method": {"name": "r²SCAN without spin–orbit coupling or phonons, as the bare bands' conductivity masses, averaged over each edge's carriers at 300 K", "program": "The DFT code and BoltzTraP2 26.3.1", "known_error": "In our tests against HSE06 with spin–orbit coupling, r²SCAN's mean masses were 8% off for the electrons of 12 semiconductors and 13% off for the holes of nine, which were mostly too light."}, "notes": ["A carrier's mass is the harmonic mean over directions.", "The distance to the next band is the least at one k-point, among the states within 0.1 eV of the edge.", "Spin–orbit coupling on its heavy atoms can change the masses markedly.", "Spin–orbit coupling splits a degenerate valence top, and can make the holes' density-of-states mass lighter.", "The remaining notes are on the crystal's structure and ground state.", "The gap in r²SCAN is typically 20 to 30% too narrow, by our tests.", "With spin–orbit coupling a gap in r²SCAN is usually too narrow, so it needn't be nearer the real one than the gap without."], "structure": {"cell": {"a": 5.202, "c": 9.664}, "sites": [["Ba", "2a", 0, 0, 0], ["Re", "2c", "1/3", "2/3", 0.25], ["H", "6h", 0.1493, 0.2986, 0.25], ["H", "12k", 0.4672, 0.9344, 0.1262]], "relaxed_in": "r²SCAN", "starting_structure": "a calculated one from the Materials Project"}, "values": {"electron_mass_mₑ": 1.5, "electron_masses_by_direction_mₑ": {"in the ab plane": 2.2, "along c": 0.88}, "electron_density_of_states_mass_mₑ": 1.6, "effective_density_of_conduction_states_at_300_K_per_cm3": 5e+19, "conduction_bottom_at": "Γ", "distance_to_the_next_conduction_band_eV": 0.86, "hole_mass_mₑ": 1.2, "hole_masses_by_direction_mₑ": {"in the ab plane": 1.5, "along c": 0.91}, "hole_density_of_states_mass_mₑ": 1.9, "effective_density_of_valence_states_at_300_K_per_cm3": 6.7e+19, "valence_top_at": "Γ", "distance_to_the_next_valence_band_eV": 0.0}, "ground_state": {"method": "r²SCAN", "program": "dft", "energy_above_hull_meV_per_atom": 0, "magnetic_order": "none"}, "notes_on_the_results": {"notes": ["Two bands meet at the valence top."]}, "run_times": {"this_property": ["r²SCAN single point with band energies (22 atoms, 75 k-points, bands at 30 k-points): 10 s on 4 vCPUs (AMD EPYC).", "r²SCAN single point with band energies, 4 runs (22 atoms, 75 k-points): from 6 s (bands at 84 k-points) to 11 s (bands at 320 k-points) on 16 vCPUs (AMD EPYC), summing to 34 s.", "BoltzTraP2, band interpolation and Boltzmann transport (22 atoms, 6 bands, 152 irreducible k-points): 5 s on 4 vCPUs (Intel Xeon).", "Together these used 10 vCPU-minutes."]}}